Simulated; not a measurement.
{"formula": "Cs2HgF4", "space_group": "I4/mmm", "property": "pair of antisites", "of": {"defect": "Cs and Hg on each other's sites", "charge": 0}, "method": {"name": "r²SCAN supercell, relaxed in a fixed cell", "program": "dft", "known_error": "It wasn't checked against measurement; in our tests larger cells changed it by up to 0.52 eV, and may change it by more where the two atoms aren't neighbours or leave their sites."}, "notes": ["Only the neutral defect was calculated, though in a crystal with a gap a charged one may cost less.", "The values leave out spin–orbit coupling.", "The remaining notes are on the crystal's structure and ground state.", "The gap of a halide in r²SCAN is typically 25 to 35% too narrow, by our tests.", "With spin–orbit coupling a gap in r²SCAN is usually too narrow, so it needn't be nearer the real one than the gap without."], "caution": "Some of these results are doubtful; see the notes after them.", "values": {"energy_to_exchange_two_nearby_atoms_eV": null}, "structure": {"cell": {"a": 4.646, "c": 14.506}, "sites": [["Cs", "4e", 0, 0, 0.3569], ["Hg", "2a", 0, 0, 0], ["F", "4c", 0, 0.5, 0], ["F", "4e", 0, 0, 0.1545]], "relaxed_in": "r²SCAN", "starting_structure": "a calculated one from the Materials Project"}, "ground_state": {"method": "r²SCAN", "program": "dft", "energy_above_hull_meV_per_atom": 0, "magnetic_order": "none"}, "notes_on_the_results": {"notes": ["Its energy isn't settled. Of the 32 atoms over 5.2 Å away, it moves 2 by more than the 0.5 Å that is allowed. The largest such move is F's 0.89 Å, so the supercell may be too small for it, or the crystal unstable. In a supercell of 63 atoms that repeats every 12.2 Å, the calculation gave 2.09 eV for the exchange of Cs–Hg (3.89 Å). A lone swap's energy in this crystal may be very different, so nothing here counts as a value. A learned potential (PET-OMat) gave DFT its first guess."]}, "run_times": {"this_property": ["The learned potential PET-OMat, relaxations of a supercell with an antisite pair (63 atoms, 1 defect position): 80 s on 16 vCPUs (AMD EPYC).", "r²SCAN relaxation in a fixed cell, 3 runs (63 atoms, 4 k-points): from 17 s (7 steps) to 24 s (8 steps) on 16 vCPUs (AMD EPYC), summing to 65 s.", "r²SCAN single point, 5 runs (63 atoms): from 19 s (4 k-points, spin-polarised) to 38 s (16 k-points) on 16 vCPUs (AMD EPYC), summing to 2.1 min.", "r²SCAN single point (7 atoms, 144 k-points): 5 s on 4 vCPUs (AMD EPYC).", "Together these used 73 vCPU-minutes.", "Its runs, timed or not, include those on the perfect crystal."]}}